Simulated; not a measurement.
{"formula": "AgScS2", "space_group": "R3m", "property": "band gap under pressure", "method": {"name": "r²SCAN, from cells of slightly less and more volume with the shape and atoms relaxed, at 0 K", "program": "dft", "known_error": "In our tests of r²SCAN on nine mostly stiff crystals without moments, the gap's dE/d ln V was on average 1.0 eV from the measured one and its dE/dP 7 meV per GPa, though a soft crystal's error per GPa can be many times that."}, "notes": ["The remaining notes are on the crystal's structure and ground state.", "r²SCAN puts Cu's and Ag's filled d levels too high, so such a compound's gap is typically 0.6 to 1.1 eV too narrow, and can close."], "values": {"gap_slope_with_pressure_meV_per_GPa": -40.6, "gap_slope_with_log_volume_eV": 2.93, "least_direct_gap_slope_with_log_volume_eV": 1.78, "hydrostatic_bulk_modulus_GPa": 72.2}, "structure": {"cell": {"a": 3.743, "c": 20.631}, "sites": [["Ag", "3a", 0, 0, 0], ["Sc", "3a", 0, 0, 0.1506], ["S", "3a", 0, 0, 0.4106], ["S", "3a", 0, 0, 0.8825]], "relaxed_in": "r²SCAN", "starting_structure": "a calculated one from the Materials Project"}, "ground_state": {"method": "r²SCAN", "program": "dft", "energy_above_hull_meV_per_atom": 0, "band_gap_eV": 1.54, "magnetic_order": "none"}, "notes_on_the_results": {"notes": ["With 2% less and more volume (steps of 0.02 in ln V), and the shape and atoms relaxed, the pressure changes by +1.51 and −1.38 GPa, which is a bulk modulus of 72.2 GPa. Each 1% of volume changes a by 0.40% and c by 0.20%.", "The r²SCAN gap changes by −60 meV when squeezed and by +57 meV when stretched, so dE/d ln V is 2.93 eV and dE/dP is −40.6 meV per GPa.", "The least direct gap changes by −38 meV when squeezed and by +33 meV when stretched, so its dE/d ln V is 1.78 eV and its dE/dP is −24.6 meV per GPa."]}, "run_times": {"this_property": ["r²SCAN relaxation in a fixed cell, 5 runs (4 atoms, 500 k-points): from 7 s (1 step) to 15 s (4 steps) on 4 vCPUs (Intel Xeon), summing to 56 s.", "r²SCAN single point with band energies, 3 runs (4 atoms, 108 k-points, bands at 35 k-points): 4 s each on 4 vCPUs (Intel Xeon), summing to 12 s.", "Together these used 4.5 vCPU-minutes."]}}